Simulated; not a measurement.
{"formula": "Ag2WO4", "space_group": "Pnnm", "property": "a calculation that gave no result", "of": "the optical frequencies, with the atoms that move in each", "method": {"name": "lattice dynamics at Γ, starting from the crystal as relaxed in BEEF-vdW", "program": "VASP 6.6.1", "in_general": "The harmonic frequencies at the zone centre of the primitive cell are calculated in the ground state's own method and magnetic order, for a metal or an insulator. They leave out the longitudinal shift, anharmonicity and the rest of the zone, so they can't show that a crystal is stable. Against 15 or more crystals' measurements, r²SCAN's and HSE06's highest frequency was typically 2 or 3% off, more if soft. Our DFT code gives the force constants, or VASP the forces on displaced atoms, from which our own scripts take them. The scripts impose the crystal's symmetry and the acoustic sum rule, and find the modes."}, "notes": ["Its times may leave out other runs that it had begun."], "structure": {"cell": {"a": 6.15, "b": 10.435, "c": 13.04}, "sites": [["Ag", "2a", 0, 0, 0], ["Ag", "2c", 0, 0.5, 0], ["Ag", "4e", 0, 0, 0.296], ["Ag", "8h", 0.0082, 0.2444, 0.1546], ["W", "4f", 0, 0.5, 0.3617], ["W", "4g", 0.4898, 0.7319, 0], ["O", "4g", 0.2834, 0.3774, 0], ["O", "4g", 0.341, 0.9142, 0], ["O", "8h", 0.1704, 0.6483, 0.3946], ["O", "8h", 0.1743, 0.1756, 0.3937], ["O", "8h", 0.1885, 0.4247, 0.2759]], "relaxed_in": "BEEF-vdW", "starting_structure": "a calculated one from the Materials Project"}, "notes_on_the_results": {"notes": ["It was stopped before it finished."]}, "run_times": {"this_calculation": ["VASP, BEEF-vdW forces in one displaced cell for Γ phonons, 71 runs (56 atoms, 24 k-points): 42 to 83 min each on 16 vCPUs, summing to 76 h."]}}